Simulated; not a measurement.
{"formula": "Mg8GaSn2", "space_group": "C2/m", "property": "electric field gradients and quadrupole couplings", "method": {"name": "r²SCAN", "program": "dft", "known_error": "In our tests on 74 crystals, 83 quadrupole couplings of various elements lay typically 10% from the measured ones, and within 25% four times in five, though small ones can be far off."}, "notes": ["The gradients are for atoms at rest. Vzz is the tensor's principal value of largest size. A coupling is the size of eQVzz/h, for the isotope's tabulated quadrupole moment Q (Stone, IAEA, INDC(NDS)-0833, 2021). A site's number counts its element's sites in the structure's order.", "Spin–orbit coupling is left out, which can move the gradients at and beside Sn. In our tests it moved some heavy elements' by next to nothing, and Bi's in Bi₂Se₃ by over half."], "caution": "Some of these results are doubtful; see the notes after them.", "structure": {"cell": {"a": 16.115, "b": 4.735, "c": 7.007, "beta": 113.3}, "sites": [["Mg", "4i", 0.0863, 0, 0.4371], ["Mg", "4i", 0.16, 0, 0.9295], ["Mg", "4i", 0.3168, 0, 0.7425], ["Mg", "4i", 0.4757, 0, 0.2004], ["Ga", "2a", 0, 0, 0], ["Sn", "4i", 0.3196, 0, 0.3242]], "relaxed_in": "r²SCAN", "starting_structure": "a calculated one from the Alexandria database"}, "values": {"sites": {"Mg1": {"Vzz_1e21_V_per_m2": 0.87, "asymmetry": 0.44, "isotope": "25Mg", "quadrupole_coupling_size_MHz": 4.18, "highest_NQR_line_MHz": 1.21}, "Mg2": {"Vzz_1e21_V_per_m2": -0.24, "asymmetry": 0.81, "isotope": "25Mg", "quadrupole_coupling_size_MHz": 1.16, "highest_NQR_line_MHz": 0.316}, "Mg3": {"Vzz_1e21_V_per_m2": -0.57, "asymmetry": 0.46, "isotope": "25Mg", "quadrupole_coupling_size_MHz": 2.76, "highest_NQR_line_MHz": 0.797}, "Mg4": {"Vzz_1e21_V_per_m2": 0.81, "asymmetry": 0.3, "isotope": "25Mg", "quadrupole_coupling_size_MHz": 3.92, "highest_NQR_line_MHz": 1.15}, "Ga": {"Vzz_1e21_V_per_m2": -2.64, "asymmetry": 0.86, "Vzz_axis": "at 32° to its shortest bond (to Mg)", "isotope": "69Ga", "quadrupole_coupling_size_MHz": 10.9, "highest_NQR_line_MHz": 6.09}, "Sn": {"Vzz_1e21_V_per_m2": 2.94, "asymmetry": 0.41}}}, "ground_state": {"method": "r²SCAN", "program": "dft", "energy_above_hull_meV_per_atom": 99, "magnetic_order": "none"}, "notes_on_the_results": {"notes": ["By Löwdin's projections, Ga's p orbital along the axis of Vzz holds 1.32 electrons, and the two across it 1.29 each on average. These counts move charge from anions to cations, so they compare only between sites with like neighbours, and to about 0.03 electron. In our tests an imbalance of under 0.2 electron followed the gradient poorly.", "At Mg1, Mg2, Mg3, Mg4 and Sn, a coarser mesh of k-points may change the gradient by up to a quarter, or by 0.04 × 10²¹ V/m² where it is small.", "Where the asymmetry is near 1, Vzz's sign and axis say little."]}, "run_times": {"this_property": ["r²SCAN single point with electric field gradients, 2 runs (11 atoms): 13 s (384 k-points) and 21 s (972 k-points) on 16 vCPUs (AMD EPYC).", "r²SCAN single point (11 atoms, 384 k-points): 16 s on 16 vCPUs (AMD EPYC).", "Together these used 13 vCPU-minutes."]}}